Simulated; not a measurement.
{"series": "Responses to fields and strains: Wurtzites with 1 B on cation sites, in a cell of 48 formula units, stress-free", "what_changes": "the host", "about": "These values are gathered from the members' own records, and the series may have further members that aren't given here. A pair of members is compared in the methods that have both. The methods disagree on it if two put it in opposite orders, each by more than any stated margin, and it's otherwise too close to tell if one is within that margin. Signs are counted likewise. A percentage is null where the mean size is within the margin. Agreement between methods doesn't show that they're right.", "quantities": [{"quantity": "the wurtzite phase's static permittivity along c", "methods_and_checks": [{"for": ["AlN", "Al0.75Sc0.25N", "Al0.67Sc0.33N"], "about": "DFT, for one domain at 0 K, from structures that the learned potential PET-MAD proposed. Each functional has its own relaxations. Against measurements, the static permittivity of stress-free cells in r²SCAN+rVV10 had errors of −35 to +15% (9 values) in AlN and its alloys."}, {"for": ["GaN", "Ga0.75Sc0.25N"], "about": "DFT, for one domain at 0 K, from structures that the learned potential PET-MAD proposed. Each functional has its own relaxations. Against measurements, the static permittivity of stress-free cells in r²SCAN+rVV10 had errors of +0 to +1% (2 values) in GaN."}], "members": [{"member": "AlN", "r²SCAN+rVV10": 9.23, "r²SCAN": 9.26, "PBEsol": 9.87, "LDA": 9.6, "HSE06": 9.22}, {"member": "GaN", "r²SCAN+rVV10": 10.59, "r²SCAN": 10.68, "PBEsol": 11.22, "LDA": 10.73, "HSE06": 10.32}, {"member": "Al0.75Sc0.25N", "r²SCAN+rVV10": 12.23, "r²SCAN": 12.24, "PBEsol": 13.05, "LDA": 12.81, "HSE06": 12.1}, {"member": "Al0.67Sc0.33N", "r²SCAN+rVV10": 13.72, "r²SCAN": 13.73, "PBEsol": 14.8, "LDA": 14.6, "HSE06": 13.6}, {"member": "Ga0.75Sc0.25N", "r²SCAN+rVV10": 12.75, "r²SCAN": 12.82, "PBEsol": 13.44, "LDA": 13.04, "HSE06": 12.35}], "agreement": {"margin": 0.05, "all methods": {"on_each_member's_sign": {"agree": 5, "disagree": 0}, "on_each_pair's_order": {"agree": 10, "disagree": 0}}, "r²SCAN against r²SCAN+rVV10": {"on_each_member's_sign": {"agree": 5, "disagree": 0}, "on_each_pair's_order": {"agree": 10, "disagree": 0}, "mean_difference": 0.042, "mean_absolute_difference_as_percent_of_the_mean_size": 0.4, "mean_absolute_difference_in_changes_between_members_as_percent_of_their_mean_size": 2.0}, "PBEsol against r²SCAN+rVV10": {"on_each_member's_sign": {"agree": 5, "disagree": 0}, "on_each_pair's_order": {"agree": 10, "disagree": 0}, "mean_difference": 0.772, "mean_absolute_difference_as_percent_of_the_mean_size": 6.6, "mean_absolute_difference_in_changes_between_members_as_percent_of_their_mean_size": 9.7}, "LDA against r²SCAN+rVV10": {"on_each_member's_sign": {"agree": 5, "disagree": 0}, "on_each_pair's_order": {"agree": 10, "disagree": 0}, "mean_difference": 0.452, "mean_absolute_difference_as_percent_of_the_mean_size": 3.9, "mean_absolute_difference_in_changes_between_members_as_percent_of_their_mean_size": 15.9}, "HSE06 against r²SCAN+rVV10": {"on_each_member's_sign": {"agree": 5, "disagree": 0}, "on_each_pair's_order": {"agree": 10, "disagree": 0}, "mean_difference": -0.186, "mean_absolute_difference_as_percent_of_the_mean_size": 1.6, "mean_absolute_difference_in_changes_between_members_as_percent_of_their_mean_size": 8.3}}}, {"quantity": "the wurtzite phase's e33, in C/m²", "methods_and_checks": [{"for": ["AlN", "Al0.75Sc0.25N", "Al0.67Sc0.33N"], "about": "DFT, for one domain at 0 K, from structures that the learned potential PET-MAD proposed. Each functional has its own relaxations. Against measurements, the constants e of stress-free cells in r²SCAN+rVV10 had errors of −13 to +24% (14 values) in AlN and its alloys."}, {"for": ["GaN", "Ga0.75Sc0.25N"], "about": "DFT, for one domain at 0 K, from structures that the learned potential PET-MAD proposed. Each functional has its own relaxations. This quantity wasn't checked against measurements in GaN."}], "members": [{"member": "AlN", "r²SCAN+rVV10": 1.49, "r²SCAN": 1.44, "PBEsol": 1.57, "LDA": 1.64, "HSE06": 1.52}, {"member": "GaN", "r²SCAN+rVV10": 0.76, "r²SCAN": 0.7, "PBEsol": 0.73, "LDA": 0.79, "HSE06": 0.75}, {"member": "Al0.75Sc0.25N", "r²SCAN+rVV10": 2.28, "r²SCAN": 2.19, "PBEsol": 2.4, "LDA": 2.53, "HSE06": 2.29}, {"member": "Al0.67Sc0.33N", "r²SCAN+rVV10": 2.67, "r²SCAN": 2.59, "PBEsol": 2.84, "LDA": 2.99, "HSE06": 2.7}, {"member": "Ga0.75Sc0.25N", "r²SCAN+rVV10": 1.53, "r²SCAN": 1.43, "PBEsol": 1.5, "LDA": 1.61, "HSE06": 1.47}], "agreement": {"margin": 0.015, "all methods": {"on_each_member's_sign": {"agree": 5, "disagree": 0}, "on_each_pair's_order": {"agree": 9, "disagree": 1}}, "r²SCAN against r²SCAN+rVV10": {"on_each_member's_sign": {"agree": 5, "disagree": 0}, "on_each_pair's_order": {"agree": 9, "disagree": 0, "too_close_to_tell": 1}, "mean_difference": -0.076, "mean_absolute_difference_as_percent_of_the_mean_size": 4.4, "mean_absolute_difference_in_changes_between_members_as_percent_of_their_mean_size": 2.8}, "PBEsol against r²SCAN+rVV10": {"on_each_member's_sign": {"agree": 5, "disagree": 0}, "on_each_pair's_order": {"agree": 9, "disagree": 1}, "mean_difference": 0.062, "mean_absolute_difference_as_percent_of_the_mean_size": 4.9, "mean_absolute_difference_in_changes_between_members_as_percent_of_their_mean_size": 11.9}, "LDA against r²SCAN+rVV10": {"on_each_member's_sign": {"agree": 5, "disagree": 0}, "on_each_pair's_order": {"agree": 9, "disagree": 1}, "mean_difference": 0.166, "mean_absolute_difference_as_percent_of_the_mean_size": 9.5, "mean_absolute_difference_in_changes_between_members_as_percent_of_their_mean_size": 16.3}, "HSE06 against r²SCAN+rVV10": {"on_each_member's_sign": {"agree": 5, "disagree": 0}, "on_each_pair's_order": {"agree": 9, "disagree": 1}, "mean_difference": 0.0, "mean_absolute_difference_as_percent_of_the_mean_size": 1.6, "mean_absolute_difference_in_changes_between_members_as_percent_of_their_mean_size": 4.8}}}, {"quantity": "the wurtzite phase's d33 with its plane clamped, in pm/V", "methods_and_checks": [{"for": ["AlN", "Al0.75Sc0.25N", "Al0.67Sc0.33N"], "about": "DFT, for one domain at 0 K, from structures that the learned potential PET-MAD proposed. Each functional has its own relaxations. Against measurements, the constants d of stress-free cells in r²SCAN+rVV10 had errors of −22 to +28% (9 values) in AlN and its alloys."}, {"for": ["GaN", "Ga0.75Sc0.25N"], "about": "DFT, for one domain at 0 K, from structures that the learned potential PET-MAD proposed. Each functional has its own relaxations. This quantity wasn't checked against measurements in GaN."}], "members": [{"member": "AlN", "r²SCAN+rVV10": 3.83, "r²SCAN": 3.72, "PBEsol": 4.4, "LDA": 4.37, "HSE06": 3.94}, {"member": "GaN", "r²SCAN+rVV10": 1.87, "r²SCAN": 1.73, "PBEsol": 1.89, "LDA": 1.92, "HSE06": 1.85}, {"member": "Al0.75Sc0.25N", "r²SCAN+rVV10": 9.2, "r²SCAN": 8.74, "PBEsol": 10.75, "LDA": 11.02, "HSE06": 9.33}, {"member": "Al0.67Sc0.33N", "r²SCAN+rVV10": 12.86, "r²SCAN": 12.29, "PBEsol": 15.44, "LDA": 15.95, "HSE06": 13.14}, {"member": "Ga0.75Sc0.25N", "r²SCAN+rVV10": 5.7, "r²SCAN": 5.33, "PBEsol": 5.88, "LDA": 5.98, "HSE06": 5.4}], "agreement": {"margin": 0.05, "all methods": {"on_each_member's_sign": {"agree": 5, "disagree": 0}, "on_each_pair's_order": {"agree": 10, "disagree": 0}}, "r²SCAN against r²SCAN+rVV10": {"on_each_member's_sign": {"agree": 5, "disagree": 0}, "on_each_pair's_order": {"agree": 10, "disagree": 0}, "mean_difference": -0.33, "mean_absolute_difference_as_percent_of_the_mean_size": 4.9, "mean_absolute_difference_in_changes_between_members_as_percent_of_their_mean_size": 4.5}, "PBEsol against r²SCAN+rVV10": {"on_each_member's_sign": {"agree": 5, "disagree": 0}, "on_each_pair's_order": {"agree": 10, "disagree": 0}, "mean_difference": 0.98, "mean_absolute_difference_as_percent_of_the_mean_size": 14.6, "mean_absolute_difference_in_changes_between_members_as_percent_of_their_mean_size": 23.7}, "LDA against r²SCAN+rVV10": {"on_each_member's_sign": {"agree": 5, "disagree": 0}, "on_each_pair's_order": {"agree": 10, "disagree": 0}, "mean_difference": 1.16, "mean_absolute_difference_as_percent_of_the_mean_size": 17.3, "mean_absolute_difference_in_changes_between_members_as_percent_of_their_mean_size": 27.9}, "HSE06 against r²SCAN+rVV10": {"on_each_member's_sign": {"agree": 5, "disagree": 0}, "on_each_pair's_order": {"agree": 10, "disagree": 0}, "mean_difference": 0.04, "mean_absolute_difference_as_percent_of_the_mean_size": 2.5, "mean_absolute_difference_in_changes_between_members_as_percent_of_their_mean_size": 4.8}}}, {"quantity": "the wurtzite phase's thickness coupling kt², in %", "methods_and_checks": [{"for": ["AlN", "Al0.75Sc0.25N", "Al0.67Sc0.33N"], "about": "DFT, for one domain at 0 K, from structures that the learned potential PET-MAD proposed. Each functional has its own relaxations. Against measurements, the coupling of stress-free cells in r²SCAN+rVV10 had errors of −4 to +94% (7 values) in AlN and its alloys."}, {"for": ["GaN", "Ga0.75Sc0.25N"], "about": "DFT, for one domain at 0 K, from structures that the learned potential PET-MAD proposed. Each functional has its own relaxations. This quantity wasn't checked against measurements in GaN."}], "members": [{"member": "AlN", "r²SCAN+rVV10": 6.5, "r²SCAN": 6.1, "PBEsol": 7.3, "LDA": 7.8, "HSE06": 6.8}, {"member": "GaN", "r²SCAN+rVV10": 1.5, "r²SCAN": 1.3, "PBEsol": 1.4, "LDA": 1.6, "HSE06": 1.5}, {"member": "Al0.75Sc0.25N", "r²SCAN+rVV10": 16.2, "r²SCAN": 15.0, "PBEsol": 18.3, "LDA": 19.7, "HSE06": 16.7}, {"member": "Al0.67Sc0.33N", "r²SCAN+rVV10": 22.1, "r²SCAN": 20.7, "PBEsol": 25.1, "LDA": 27.0, "HSE06": 22.8}, {"member": "Ga0.75Sc0.25N", "r²SCAN+rVV10": 7.2, "r²SCAN": 6.3, "PBEsol": 6.9, "LDA": 7.7, "HSE06": 6.8}], "agreement": {"margin": 0.15, "all methods": {"on_each_member's_sign": {"agree": 5, "disagree": 0}, "on_each_pair's_order": {"agree": 9, "disagree": 1}}, "r²SCAN against r²SCAN+rVV10": {"on_each_member's_sign": {"agree": 5, "disagree": 0}, "on_each_pair's_order": {"agree": 10, "disagree": 0}, "mean_difference": -0.82, "mean_absolute_difference_as_percent_of_the_mean_size": 7.7, "mean_absolute_difference_in_changes_between_members_as_percent_of_their_mean_size": 6.3}, "PBEsol against r²SCAN+rVV10": {"on_each_member's_sign": {"agree": 5, "disagree": 0}, "on_each_pair's_order": {"agree": 9, "disagree": 1}, "mean_difference": 1.1, "mean_absolute_difference_as_percent_of_the_mean_size": 11.8, "mean_absolute_difference_in_changes_between_members_as_percent_of_their_mean_size": 17.3}, "LDA against r²SCAN+rVV10": {"on_each_member's_sign": {"agree": 5, "disagree": 0}, "on_each_pair's_order": {"agree": 9, "disagree": 0, "too_close_to_tell": 1}, "mean_difference": 2.06, "mean_absolute_difference_as_percent_of_the_mean_size": 19.3, "mean_absolute_difference_in_changes_between_members_as_percent_of_their_mean_size": 24.8}, "HSE06 against r²SCAN+rVV10": {"on_each_member's_sign": {"agree": 5, "disagree": 0}, "on_each_pair's_order": {"agree": 9, "disagree": 0, "too_close_to_tell": 1}, "mean_difference": 0.22, "mean_absolute_difference_as_percent_of_the_mean_size": 3.6, "mean_absolute_difference_in_changes_between_members_as_percent_of_their_mean_size": 5.3}}}, {"quantity": "the wurtzite phase's C33, in GPa", "methods_and_checks": [{"for": ["AlN", "Al0.75Sc0.25N", "Al0.67Sc0.33N"], "about": "DFT, for one domain at 0 K, from structures that the learned potential PET-MAD proposed. Each functional has its own relaxations. Against measurements, the stiffness of stress-free cells in r²SCAN+rVV10 had errors of −16 to +14% (19 values) in AlN and its alloys."}, {"for": ["GaN", "Ga0.75Sc0.25N"], "about": "DFT, for one domain at 0 K, from structures that the learned potential PET-MAD proposed. Each functional has its own relaxations. Against measurements, the stiffness of stress-free cells in r²SCAN+rVV10 had errors of −2 to +5% (5 values) in GaN."}], "members": [{"member": "AlN", "r²SCAN+rVV10": 388.0, "r²SCAN": 387.0, "PBEsol": 358.0, "LDA": 374.0, "HSE06": 385.0}, {"member": "GaN", "r²SCAN+rVV10": 409.0, "r²SCAN": 404.0, "PBEsol": 387.0, "LDA": 414.0, "HSE06": 406.0}, {"member": "Al0.75Sc0.25N", "r²SCAN+rVV10": 248.0, "r²SCAN": 250.0, "PBEsol": 224.0, "LDA": 230.0, "HSE06": 246.0}, {"member": "Al0.67Sc0.33N", "r²SCAN+rVV10": 208.0, "r²SCAN": 210.0, "PBEsol": 184.0, "LDA": 188.0, "HSE06": 205.0}, {"member": "Ga0.75Sc0.25N", "r²SCAN+rVV10": 268.0, "r²SCAN": 268.0, "PBEsol": 255.0, "LDA": 269.0, "HSE06": 272.0}], "agreement": {"margin": 1.5, "all methods": {"on_each_member's_sign": {"agree": 5, "disagree": 0}, "on_each_pair's_order": {"agree": 10, "disagree": 0}}, "r²SCAN against r²SCAN+rVV10": {"on_each_member's_sign": {"agree": 5, "disagree": 0}, "on_each_pair's_order": {"agree": 10, "disagree": 0}, "mean_difference": -0.4, "mean_absolute_difference_as_percent_of_the_mean_size": 0.7, "mean_absolute_difference_in_changes_between_members_as_percent_of_their_mean_size": 3.1}, "PBEsol against r²SCAN+rVV10": {"on_each_member's_sign": {"agree": 5, "disagree": 0}, "on_each_pair's_order": {"agree": 10, "disagree": 0}, "mean_difference": -22.6, "mean_absolute_difference_as_percent_of_the_mean_size": 7.4, "mean_absolute_difference_in_changes_between_members_as_percent_of_their_mean_size": 6.6}, "LDA against r²SCAN+rVV10": {"on_each_member's_sign": {"agree": 5, "disagree": 0}, "on_each_pair's_order": {"agree": 10, "disagree": 0}, "mean_difference": -9.2, "mean_absolute_difference_as_percent_of_the_mean_size": 3.8, "mean_absolute_difference_in_changes_between_members_as_percent_of_their_mean_size": 12.7}, "HSE06 against r²SCAN+rVV10": {"on_each_member's_sign": {"agree": 5, "disagree": 0}, "on_each_pair's_order": {"agree": 10, "disagree": 0}, "mean_difference": -1.4, "mean_absolute_difference_as_percent_of_the_mean_size": 1.0, "mean_absolute_difference_in_changes_between_members_as_percent_of_their_mean_size": 2.8}}}]}